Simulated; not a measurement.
{"formula": "TiAl3", "space_group": "I4/mmm", "property": "relaxed structure and ground state", "method": {"name": "r²SCAN", "program": "VASP 6.6.1", "in_general": "The crystal is relaxed with density functional theory in VASP, a plane-wave PAW code, using r²SCAN, a meta-GGA functional, with spin. DFT starts from a learned potential's guess (PET-MAD or PET-OMat) where that lies near the starting structure, and from the starting structure too where the guess goes far. A few collinear magnetic orders are tried wherever a moment survives, and the relaxation keeps the starting symmetry unless such an order lowers it. All this is at 0 K, for perfectly ordered crystals, without zero-point energy, spin–orbit coupling, a Hubbard U or long-range dispersion forces. VASP gives the energies, forces and stresses, and our own optimiser moves the atoms and the cell, with the stress corrected for the finite cutoff."}, "structure": {"cell": {"a": 3.821, "c": 8.559}, "sites": [["Ti", "2a", 0, 0, 0], ["Al", "2b", 0, 0, 0.5], ["Al", "4d", 0, 0.5, 0.25]], "relaxed_in": "r²SCAN", "starting_structure": "a calculated one from the Materials Project", "before_relaxation": {"space_group": "I4/mmm", "cell": {"a": 3.822, "c": 8.561}, "sites": [["Ti", "2a", 0, 0, 0], ["Al", "2b", 0, 0, 0.5], ["Al", "4d", 0, 0.5, 0.25]]}}, "values": {"volume_Å3_per_atom": 15.62, "density_g_per_cm3": 3.42, "formation_energy_eV_per_atom": -0.43, "cohesive_energy_eV_per_atom": 4.3, "band_gap_eV": 0.0, "magnetic_order": "none"}, "notes_on_the_results": {"notes": ["Relaxed TiAl₃: space group I4/mmm, 4 atoms in the primitive cell, 15.62 Å³ per atom, 3.42 g/cm³", "Neighbours: Ti has 12 Al (4 at 2.70 and 8 at 2.87 Å) [cuboctahedron]. Al1 has 4 Ti at 2.70 Å and 8 Al at 2.87 Å [cuboctahedron]. Al2 has 8 Al (4 at 2.70 and 4 at 2.87 Å) and 4 Ti at 2.87 Å [cuboctahedron]. The shortest Ti–Ti distance is 3.82 Å.", "Formation energy: −0.430 eV per atom, from ω-Ti (space group P6/mmm, lower in r²SCAN than its usual form) and fcc Al (space group Fm-3m).", "Cohesive energy: 4.30 eV per atom, from free atoms. The elements' own are Ti 4.67, Al 3.60.", "Magnetism: no moments survive from a start with parallel spins.", "Band gap (r²SCAN): none, so it is a metal. The density of states at the Fermi level, averaged over about 0.1 eV, is 0.40 per eV per atom."]}, "run_times": {"this_calculation": ["VASP, r²SCAN single point (4 atoms, 75 k-points, spin-polarised, light settings): 26 s on 4 vCPUs (Intel Xeon).", "The learned potential PET-OMat, finite-difference Hessian to precondition DFT's relaxation, 2 runs (4 atoms): 8 to 11 s each on 4 vCPUs.", "VASP, r²SCAN relaxation (4 atoms, 400 k-points, 2 steps): 64 s on 4 vCPUs (Intel Xeon).", "VASP, r²SCAN relaxation (4 atoms, 2,025 k-points, 2 steps): 64 s on 16 vCPUs (Intel Xeon).", "VASP, r²SCAN single point with band energies (4 atoms, 800 k-points, bands at 153 k-points): 73 s on 4 vCPUs (AMD EPYC).", "Together these used 29 vCPU-minutes."]}}